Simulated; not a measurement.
{"formula": "Sb2CNS3F11", "space_group": "P-1", "property": "magnetic ground state among collinear orders", "method": {"name": "r²SCAN+rVV10", "program": "dft", "known_error": "On insulators without a U in our tests, it told rightly whether a magnet has a net moment or is an antiferromagnet in 124 of 135, missed measured ordered moments by 0.4 μB on average, and gave an order to 9 of 22 that really have none. Its competing phases and elements may have used any of our builds. Put on one zero, their energies agreed within 0.13 meV per atom in nine of ten, but about one magnetic run in fifty ended in another state."}, "notes": ["The moments are spins alone, and a site's is that within a sphere whose radius is about 0.4 of its atom's shortest bond.", "A label such as S1 counts that element's sites, in the structure's order.", "The values with spin–orbit coupling rest on a further run, with no atom moved and the spins started along c. All the others leave it out."], "caution": "Some of these results are doubtful; see the notes after them.", "structure": {"cell": {"a": 8.389, "b": 8.488, "c": 9.981, "alpha": 99.13, "beta": 102.88, "gamma": 118.53}, "sites": [["Sb", "2i", 0.0498, 0.1892, 0.2344], ["Sb", "2i", 0.2495, 0.8591, 0.2645], ["C", "2i", 0.4619, 0.4894, 0.9242], ["N", "2i", 0.4273, 0.3486, 0.8248], ["S", "2i", 0.3373, 0.5652, 0.6664], ["S", "2i", 0.3502, 0.3237, 0.6577], ["S", "2i", 0.4195, 0.6633, 0.8847], ["F", "2i", 0.0137, 0.2774, 0.7576], ["F", "2i", 0.0331, 0.945, 0.6378], ["F", "2i", 0.0737, 0.6806, 0.7384], ["F", "2i", 0.1582, 0.0123, 0.9216], ["F", "2i", 0.1686, 0.3156, 0.1144], ["F", "2i", 0.1946, 0.0555, 0.2074], ["F", "2i", 0.1868, 0.7458, 0.0681], ["F", "2i", 0.2779, 0.3681, 0.3944], ["F", "2i", 0.3111, 1.0001, 0.4533], ["F", "2i", 0.2985, 0.6845, 0.3257], ["F", "2i", 0.5021, 0.0247, 0.2699]], "relaxed_in": "r²SCAN+rVV10", "starting_structure": "a measured one from the Crystallography Open Database"}, "values": {"magnetic_order": "ferromagnetic", "kind_of_order_is_decided_in_this_method": false, "net_moment_μB_per_formula_unit": 1.0, "magnetisation_T": 0.04, "site_moments_μB": {"S1": 0.19, "S2": 0.09, "S3": 0.11}, "with_spin_orbit": {"sizes_of_spin_moments_μB": {"S": 0.13}, "net_spin_moment_μB_per_formula_unit": 1.0}, "without_it_on_the_same_k_points": {"sizes_of_spin_moments_μB": {"S": 0.13}, "net_spin_moment_μB_per_formula_unit": 1.0}, "list_of_orders": [{"order": "spins opposed in all of the S1–S1 pairs at 5.05 Å, none at 5.36 Å and all at 7.96 Å", "energy_meV_per_magnetic_atom": -0.4}, {"order": "spins opposed in all of the S1–S1 pairs at 5.05 Å, all at 5.36 Å and none at 7.96 Å", "energy_meV_per_magnetic_atom": -0.4}, {"order": "spins opposed in all of the S1–S1 pairs at 5.05 Å, all at 5.36 Å and all at 7.96 Å", "energy_meV_per_magnetic_atom": -0.4}, {"order": "spins opposed in all of the S1–S1 pairs at 5.05 Å, none at 5.36 Å and none at 7.96 Å", "energy_meV_per_magnetic_atom": -0.4}, {"order": "parallel spins", "energy_meV_per_magnetic_atom": 0}]}, "ground_state": {"method": "r²SCAN+rVV10", "program": "dft", "energy_above_hull_meV_per_atom": 83}, "notes_on_the_results": {"notes": ["By their coarse meshes of k-points, the list's energies can be several meV off.", "Its volume ends 6% smaller than in the measured structure from which it began. The calculation leaves out thermal and zero-point expansion.", "The magnetic order is undecided, since the lowest states are too close to rank with confidence. One of them has opposed spins and no net moment, and the values are for another.", "No state is clearly lower than this one, of those found from 18 collinear starts. The list's distances and energies, per magnetic atom, are from rougher runs with fewer k-points, on the structure relaxed from parallel spins. With the full k-points, and relaxed only where that promised a gain, the best other state lies 0.4 meV per magnetic atom lower. That is so slight that parallel spins are shown by convention. Most of the moment lies outside the spheres of the atoms that count as magnetic, so these energies aren't couplings between those atoms' spins. The gap depends on the order: in r²SCAN+rVV10 and on the same k-points, another state, with opposed spins and no net moment, has a gap that is 0.05 eV wider. The list leaves out further states, from 0.0 up. The atoms that count as magnetic here are 2/3 of the S.", "Where a spin is spread over several atoms, as here, the gap in r²SCAN+rVV10 was typically about half of HSE06's in our tests."]}}